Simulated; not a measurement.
{"formula": "CaZr(BO3)2", "space_group": "R-3", "property": "large polarons", "method": {"name": "r²SCAN, by Fröhlich's model and Feynman's solution of it, from the band masses, the Born charges and the vibrations at Γ", "program": "dft", "known_error": "In our tests on six simple semiconductors and halides, the electrons' coupling lay within 20% of the value that follows from measurements in five (listed by Devreese, arXiv:cond-mat/0004497) and was half of it in CuCl (whose measured phonon we took from memory), and holes, edges of d or f bands and compounds of Pb, Bi or Po weren't tested."}, "notes": ["Masses are in electron masses, at the polar phonons' energy from each band edge, and α is the Fröhlich coupling. The model leaves out short-range forces, which can trap a carrier whatever its α.", "Here k is in the reciprocal vectors of the cell that is given.", "The remaining notes are on the crystal's structure and ground state.", "The gap in r²SCAN is typically 20 to 30% too narrow, by our tests."], "caution": "Some of these results are doubtful; see the notes after them.", "structure": {"cell": {"a": 4.938, "c": 16.123}, "sites": [["Ca", "3a", 0, 0, 0], ["Zr", "3b", 0, 0, 0.5], ["B", "6c", 0, 0, 0.2436], ["O", "18f", 0.0331, 0.2937, 0.2441]], "relaxed_in": "r²SCAN", "starting_structure": "a calculated one, made by putting other elements into a structure from the Materials Project or the Crystallography Open Database and relaxing it with the learned potential PET-OMat"}, "values": {"electron_frohlich_coupling": 4.44, "electron_polaron_binding_meV": 349, "electron_polaron_mass_m_e": 6.5, "hole_frohlich_coupling": 4.63, "hole_polaron_binding_meV": 362, "hole_polaron_mass_m_e": 8.5, "mean_longitudinal_polar_phonon_meV": 74}, "ground_state": {"method": "r²SCAN", "program": "dft", "energy_above_hull_meV_per_atom": 9, "magnetic_order": "none"}, "notes_on_the_results": {"notes": ["ε∞ is 3.29 and ε₀ is 11.5, and 1/ε∞ − 1/ε₀, as a mean over directions, is 0.217. The longitudinal polar modes that screen most lie between 41 and 171 meV. One mean stands for them only roughly.", "Electrons, at the zone-boundary point k = (0, 0.5, 1): the conductivity mass is 2.0, and α uses ⟨√m⟩² = 2.1. Summed over the polar modes, α is 4.44, and with a mean phonon of 74 meV the length √(ħ/2mω) is 5.0 Å. The polaron is bound by 349 meV, and its mass is 6.5. So heavy a carrier, with so short a length, may really be a small polaron, which this model doesn't describe.", "Holes, at the zone-boundary point k = (0, 0.5, 1): the conductivity mass is 2.0, and α uses ⟨√m⟩² = 2.2. Summed over the polar modes, α is 4.63, and with a mean phonon of 73 meV the length √(ħ/2mω) is 4.8 Å. The polaron is bound by 362 meV, and its mass is 8.5. With the band's anisotropy, the coupling is taken to add to the polaron's mass as α = 5.16 would in a round band. By direction and band, the masses run from about 1.1 to 5.5 or more, so one mass stands for them only roughly. So heavy a carrier, with so short a length, may really be a small polaron, which this model doesn't describe."]}, "run_times": {"this_property": ["r²SCAN DFPT Γ-point phonons, permittivity and Born charges with their ground state (10 atoms, 98 k-points, further k-points of its own for the field's response): 14 s on 16 vCPUs (AMD EPYC).", "r²SCAN single point with band energies (10 atoms, 98 k-points, bands at 189 k-points): 12 s on 4 vCPUs (AMD EPYC).", "Together these used 4.5 vCPU-minutes."]}}